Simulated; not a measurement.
{"formula": "AgNi2TeO6", "space_group": "P1", "property": "magnetic ordering temperature, exchange couplings and magnons", "method": {"name": "r²SCAN linear response, with a classical Monte Carlo", "program": "The DFT code and UppASD 6.0.2"}, "notes": ["These values belong to the calculated collinear order, which may well not be the real one, and another order would have others.", "The spins are turned slightly, with all the electrons free to relax, and the energy is mapped on E = −Σ J e·e over pairs of unit vectors, so a positive J favours parallel spins.", "The response leaves out the U with which the crystal was relaxed.", "The model leaves out anisotropy, which can hold a collinear order against a small gain.", "The Curie–Weiss temperature is much rougher than an ordering temperature, and can have the wrong sign where couplings compete.", "A coupling's neighbours are the number of such pairs that an atom of its first site has, on average.", "An element's sites are numbered as they come in the structure.", "The values leave out spin–orbit coupling.", "The remaining notes are on the crystal's structure and ground state.", "r²SCAN+U can choose the wrong magnetic order, or give one to a crystal that really has none."], "caution": "Some of these results are doubtful; see the notes after them.", "structure": {"cell": {"a": 5.133, "b": 5.263, "c": 5.537, "alpha": 63.52, "beta": 89.52, "gamma": 61.17}, "sites": [["Ag", "1a", 0, 0, 0], ["Ni", "1a", 0.2056, 0.5874, 0.6055], ["Ni", "1a", 0.7228, 0.5579, 0.1406], ["Te", "1a", 0.5159, 0.9694, 0.5422], ["O", "1a", 0.1336, 0.0868, 0.3385], ["O", "1a", 0.3249, 0.1036, 0.8081], ["O", "1a", 0.46, 0.4032, 0.359], ["O", "1a", 0.5602, 0.5457, 0.7997], ["O", "1a", 0.7863, 0.7805, 0.3402], ["O", "1a", 0.9066, 0.7612, 0.8135]], "relaxed_in": "r²SCAN+U (U = 2.4 eV on Ni)", "starting_structure": "a calculated one from the Alexandria database"}, "values": {"curie_temperature_K": null, "mean_field_temperature_K": 145, "curie_weiss_temperature_K": -158, "model_keeps_the_order": false, "magnon_bandwidth_meV": null, "mean_spins_with_what_they_induce_μB": {"Ag": 0.85, "Ni1": 1.81, "Ni2": 1.96}, "chief_couplings": [{"pair": "Ag–Ni1", "distance_Å": 2.9, "neighbours": 1, "spins": "opposed", "J_meV": 4.2}, {"pair": "Ag–Ni1", "distance_Å": 3.54, "neighbours": 1, "spins": "opposed", "J_meV": 4.8}, {"pair": "Ag–Ni1", "distance_Å": 3.54, "neighbours": 1, "spins": "opposed", "J_meV": -3.5}, {"pair": "Ag–Ni1", "distance_Å": 3.59, "neighbours": 1, "spins": "opposed", "J_meV": 0.29}, {"pair": "Ag–Ni1", "distance_Å": 6.25, "neighbours": 1, "spins": "opposed", "J_meV": -10.0}, {"pair": "Ag–Ni2", "distance_Å": 3.04, "neighbours": 1, "spins": "parallel", "J_meV": 2.6}, {"pair": "Ag–Ni2", "distance_Å": 3.1, "neighbours": 1, "spins": "parallel", "J_meV": 4.2}, {"pair": "Ag–Ni2", "distance_Å": 3.14, "neighbours": 1, "spins": "parallel", "J_meV": 3.9}, {"pair": "Ni1–Ni2", "distance_Å": 3.84, "neighbours": 1, "spins": "opposed", "J_meV": -9.7}, {"pair": "Ni1–Ni2", "distance_Å": 3.9, "neighbours": 1, "spins": "opposed", "J_meV": -10.7}, {"pair": "Ni1–Ni2", "distance_Å": 4.14, "neighbours": 1, "spins": "opposed", "J_meV": -9.2}]}, "ground_state": {"method": "r²SCAN+U", "program": "dft", "energy_above_hull_meV_per_atom": 44, "magnetic_order": "ferrimagnetic", "kind_of_order_is_decided_in_this_method": false}, "notes_on_the_results": {"notes": ["In this calculation it is an insulator, with a gap of 0.21 eV. That is judged on a k-mesh, between whose points so narrow a gap may close. The moments on O6 (0.13 μB) and O2 (0.14 μB) count as induced, and not as spins. Induced moments are by Hirshfeld's partitioning. Divalent silver is like divalent copper, for which KCuF₃ came out over four times too warm, and it has hardly been tested here.", "All of one atom's couplings add up to: Ag +20.9, Ni1 +38.4, Ni2 +44.3 meV. In such a sum each counts as positive where it favours this order. The model fades them out between 7 and 14 Å, and each sum is of the faded ones, though the chief couplings are given whole. Couplings that aren't listed change these sums markedly. In the model, parallel spins lie 32 meV per spin above this order, with the structure held.", "Cooled in UppASD, the model ends in a spiral or canted state, 0.14 meV per spin below this order. That gain is 0.8% of the cooled state's energy. In that state the Ag–Ni1 pairs at 2.90 Å that are opposed in this order have a mean cosine of −0.44, and the Ag–Ni1 pairs at 3.54 Å that are opposed in this order have a mean cosine of −0.71.", "In a classical Monte Carlo (UppASD) the cooled state orders at 85 K, against 145 K in mean field. Since that state isn't the collinear order that was calculated, only the mean-field figure, which is nearly the same for both, is given as a value. In a ferrimagnet the Curie–Weiss temperature describes only the susceptibility far above the transition, and says little about the transition itself.", "The response is on a k-mesh of 128 points, with a smearing of 0.05 eV. The DFT code warned that this smearing is too wide for a gap on that mesh, so the couplings may be far from those at 0 K.", "With the same couplings, quantum spins that all had one S would have mean-field and Curie–Weiss temperatures (S + 1)/S times as large as these classical ones. But the model's moments differ in size, and if the real spins do too, no such factor holds.", "For Cr, Mn, Fe and Ni, r²SCAN's couplings are usually too strong (judging by Alaei et al., arXiv:2504.15764). Classical spins order too low, which partly hides that in the temperature.", "The remaining notes are on the crystal's structure and ground state.", "The crystal's relaxation began in space group R3 with 10 atoms in the primitive cell, and didn't keep that symmetry.", "The crystal has moments on Ag, which has no U, and in our tests on such compounds so narrow a gap in r²SCAN+U was typically a seventh of HSE06's."]}, "run_times": {"this_property": ["r²SCAN single point (20 atoms, 72 k-points, spin-polarised, light settings): 33 s on 16 vCPUs (AMD EPYC).", "r²SCAN single point with exchange couplings (20 atoms, 128 k-points, spin-polarised): 11 min on 16 vCPUs (Intel Xeon).", "UppASD, classical Heisenberg Monte Carlo temperature scan with the model's ground state (6 spins and 910 couplings per cell, supercells of some thousands of spins): 4.5 min on 2 vCPUs (AMD EPYC).", "Together these used 3.3 vCPU-hours."]}}